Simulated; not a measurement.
{"film": "amorphous In–Ga–Zn oxide (In:Ga:Zn = 3:1:2)", "defect": "two H in an oxygen vacancy", "method": "Plane-wave PAW DFT in VASP 6.6.1, with the potentials In_d, Ga_d_GW, Zn, O and H, at 450 eV, in a periodic amorphous cell of about 72 metal atoms, made self-consistent at the one k-point (¼, ¼, ¼). Each run begins with a rough one in PBEsol, which in a charged cell gives a BRMIX warning, as it starts from neutral atoms. Every run is a single point at a structure that r²SCAN relaxed in our DFT code, in a cell that a learned potential had quenched. A defect's structure is a minimum from a search about one site. It needn't be the lowest there, nor its charge the stable one. The cell has one defect for about 100 O, and a uniform background cancels any charge. Its O are matched to the perfect film's by the least movement, which also names any vacant site, and a distance from the defect is from the nearest of that site and its H. r²SCAN and LAK are meta-GGAs, and HSE06 is a screened hybrid. A shift is a core electron's binding energy, as XPS sees it, less its element's mean in the perfect cell. An initial-state shift has no hole, and is that of the depth of r²SCAN's 1s level, for the metals too. A shift with the hole comes from the cost in total energy of taking an electron from one atom's O 1s, In 3d, Ga 2p or Zn 2p shell and out of the cell, while the valence electrons relax, without spin, and the atoms and the other core electrons are held. That cost less the 1s level's depth is set against its mean over eight O, or two atoms of that metal, drawn at random from the perfect cell, and the difference is added to the initial-state shift. A defect's cell is aligned with the perfect one on the levels of the half of the atoms that lie furthest from the defect. The atoms described are any hydroxyl's O, the nearest metal to any H on metal and, where electrons are trapped, the nearby metal or pair of metals whose spheres gain most s electrons in r²SCAN. Beside an H, those must also match the metals that hold the electrons in our DFT code. If that leaves no O or no metal, the most changed one is added, which is that within 4 Å whose 1s level the defect moves most, up or down. In, Ga and Zn count as bonded to O within 2.65, 2.35 and 2.5 Å, and to H within 2.45, 2.2 and 2.25, and H to O within 1.3.", "film's_making": "The film is modelled by 7 cubic, periodic and stoichiometric cells of 168 atoms, with no surface and no hydrogen of their own. A learned potential cooled each from a melt, at 10 K/ps from 1,900 to 700 K, at no pressure. 1 more of this film's cells was dropped for beginning to crystallise. r²SCAN relaxed the cells to zero pressure, though a cube keeps a shear stress of about 1 GPa, and aged them: it put a vacancy (neutral, and +2) or a proton at each O, or a hydride beside each metal atom, relaxed, undid that and relaxed again, and kept any form that was over 0.04 eV lower with no O–O or metal–metal bond. A wider search can still find lower ones. A sputtered or ALD film isn't made so, and its structure may differ.", "known_errors": "An initial-state shift can have the wrong sign beside a defect: in our first 450 or so defects, r²SCAN's hole added 0.4 to 1.0 eV at a hydroxyl, and took 0.3 to 1.0 eV from a metal with trapped electrons, 0.2 ± 0.1 from a hydride's metal and 0.1 ± 0.2 from an O beside a vacancy. Beside a charged defect that was alone, with no free carriers, the shifts would be roughly 0.2 eV higher for each positive charge and lower for each negative one, which can be 100% of them, and that isn't added. The few drawn atoms leave the zero of the shifts with a hole unsure by about 0.04 eV, or 8% of a shift of 0.5 eV. In five defects' cells, a cutoff of 600 eV or four k-points moved r²SCAN's shifts by at most 0.01 eV, or 2% of their mean size. Between gases, such shifts were within about 5% of those of PySCF with all electrons, though each metal had only two or three gases. No larger cell was tried, and no second code has repeated a film.", "lab_check": "Against hydroxyls' measured O 1s shifts in eight crystalline hydroxides and oxyhydroxides, r²SCAN's were 14% (0.16 eV) off on average, mostly too small, which passes our bar of 25%. LAK's and HSE06's were 12% off. In amorphous InGaZnO₄, ZnGa₂O₄ and ZnAl₂O₄, seven separations of O 1s from a metal's line, less the same in that metal's own oxide, were 92% (0.23 eV) off in r²SCAN, which misses that bar, though the sources themselves scatter by 0.1 to 0.3 eV. The shifts of metal–metal bonds in GaSe and InSe had the right sign and were 33% too small, but are too few for a test. No shift at a vacancy or a hydride was checked.", "series": "XPS shifts: pairs of H in oxygen vacancies in amorphous In–Ga–Zn oxide (In:Ga:Zn = 3:1:2)", "cell": {"name": "cell 7, site 103", "atoms_with_no_defect": "In36 Ga12 Zn24 O96", "side_Å": 12.89, "film's_density_g/cm³": 6.19}, "charge": "+2", "hydrogen_is": "one H on metal and a hydroxyl", "metals_about_the_vacant_site_in_the_perfect_film": "In4", "atoms_within_4_Å_of_the_defect_or_described_below,_by_their_numbers_in_this_cell,_xyz_in_Å": "the vacant site: 0.01 -0.14 0.02; H 167: 0.00 0.00 0.00; H 168: 2.24 1.77 -2.67; O 123: 2.74 1.46 -3.44; In 27: -0.50 1.04 -1.58; In 24: 1.31 0.54 1.75; In 29: 1.58 -1.59 -0.79; Zn 50: 2.27 3.03 -0.59; Zn 69: 1.52 -0.03 -4.20; Zn 55: 2.57 3.02 -4.78; In 10: -2.05 -1.60 -0.35; O 96: 1.66 -1.60 1.34; O 87: 0.79 -0.57 -2.45; O 81: 0.44 2.94 -1.05; O 164: -0.33 1.91 -3.47; O 131: 3.44 4.07 -1.85; O 80: -0.36 -2.77 -0.79; In 7: 4.39 0.02 -2.91; O 73: 2.53 1.28 0.17; O 143: -1.87 2.11 -0.30; O 139: -0.54 0.14 2.83; O 115: -1.94 -0.58 -2.21; O 78: -1.60 -2.20 1.70; O 100: 1.44 4.40 -4.15; In 14: -0.10 3.93 -2.82; O 159: 5.19 1.28 -1.46; O 112: 0.56 2.54 1.93; Ga 46: -1.02 3.04 1.02; O 127: 3.16 -1.23 -3.98; O 99: -3.37 -0.20 0.62; In 1: 5.24 3.51 -2.74; O 75: 4.46 3.56 -4.74; Ga 41: 4.25 0.71 0.05; Zn 60: -0.23 -1.76 3.33; O 133: 3.74 -0.98 -0.66; O 156: 0.49 0.42 -5.76; Ga 45: -3.58 1.52 -0.10; In 4: -0.42 -3.87 1.08; O 145: 5.11 0.41 -4.97; In 17: -0.71 -1.87 -3.43; O 162: 2.84 2.14 6.34; In 5: -2.86 -0.29 2.76", "atoms": [{"line": "O 1s of atom 123", "is": "a hydroxyl's O", "neighbours_(and_how_many_O_each_metal_has)": "Zn at 2.07 Å (4 O), Zn at 2.07 Å (4 O), In at 2.26 Å (6 O); H at 0.967 Å", "from_the_defect_Å": 0.97, "in_the_perfect_film": "Zn at 1.97 Å (5 O), Zn at 1.98 Å (4 O), Zn at 2.10 Å (4 O), In at 2.14 Å (6 O)", "moved_from_there_Å": 0.33, "initial-state_shift_in_r²SCAN_eV": 1.09, "of_which_the_change_from_the_perfect_film_eV": 1.18, "shift_with_the_hole_eV": {"r²SCAN": 1.89, "LAK": 2.06, "HSE06": 1.9}}, {"line": "In 3d of atom 27", "is": "the nearest metal to an H on metal", "neighbours": "O at 2.08, 2.17, 2.18, 2.24 and 2.26 Å; H at 1.96 Å; nearest metal In at 3.16 Å", "from_the_defect_Å": 1.96, "in_the_perfect_film": "O at 2.08, 2.10, 2.16, 2.31, 2.33 and 2.36 Å; nearest metal Zn at 3.19 Å", "moved_from_there_Å": 0.08, "initial-state_shift_in_r²SCAN_eV": 0.04, "of_which_the_change_from_the_perfect_film_eV": -0.06, "shift_with_the_hole_eV": {"r²SCAN": -0.09, "LAK": -0.1, "HSE06": -0.11}}], "other_atoms_within_4_Å": {"columns": "the atom (and its neighbours), its distance from the defect in Å, its initial-state shift in r²SCAN, and the change in that from the perfect film, in eV", "rows": ["In 24 (5 O and 1 H, was 6 O) 2.25 0.26 0.20", "In 29 (5 O and 1 H, was 6 O) 2.28 0.40 0.42", "Zn 50 (4 O) 2.43 -0.16 0.21", "Zn 69 (4 O, was 5 O) 2.47 0.29 0.32", "Zn 55 (4 O) 2.48 -0.07 0.31", "In 10 (5 O, was 6 O) 2.55 0.26 0.25", "O 96 (In2Ga) 2.56 0.55 0.50", "O 87 (In3Zn) 2.62 0.25 0.50", "O 81 (In2Zn, was In3Zn) 2.69 -0.46 -0.07", "O 164 (In3, was In3Zn) 2.70 -0.48 -0.33", "O 131 (In3Zn, was In2Zn) 2.72 -0.02 0.41", "O 80 (In4) 2.78 0.13 0.30", "In 7 (6 O) 2.78 0.56 0.26", "O 73 (InGaZn) 2.84 0.07 0.36", "O 143 (InGa2) 2.84 -0.03 -0.15", "O 139 (In3Zn) 2.88 0.09 0.19", "O 115 (In3Zn) 3.00 0.39 0.30", "O 78 (In4Zn, was In3Zn) 3.10 0.00 0.15", "O 100 (In2Zn) 3.12 -0.11 0.10", "In 14 (5 O, was 6 O) 3.19 -0.48 -0.12", "O 159 (In2GaZn) 3.22 0.60 0.24", "O 112 (In2GaZn) 3.24 -0.01 -0.29", "Ga 46 (4 O) 3.36 -0.16 -0.17", "O 127 (In2GaZn) 3.40 0.39 0.27", "O 99 (In2GaZn) 3.43 0.68 0.01", "In 1 (6 O) 3.47 0.00 -0.01", "O 75 (In2Zn2) 3.52 -0.28 0.20", "Ga 41 (4 O) 3.54 0.50 0.19", "Zn 60 (5 O) 3.69 -0.01 0.14", "O 133 (In2Ga2) 3.72 0.64 0.15", "O 156 (In2Zn2) 3.80 0.12 -0.06", "Ga 45 (4 O) 3.89 -0.27 -0.07", "In 4 (5 O) 3.90 0.16 0.09", "O 145 (In2Ga2) 3.92 0.21 0.10", "In 17 (5 O) 3.92 0.21 0.22", "O 162 (InZn3) 3.94 0.28 0.15", "In 5 (6 O, was 5 O) 3.98 0.67 0.01"]}, "initial-state_shifts_in_r²SCAN_of_the_cell's_94_O_other_than_a_hydroxyl's": {"mean_change_from_the_perfect_film_of_the_21_within_4_Å_eV": 0.14, "greatest_eV": {"here": 1.07, "at_the_same_sites_in_the_perfect_film": 0.93}, "number_over_+0.8_eV": {"here": 1, "at_the_same_sites_in_the_perfect_film": 1}}, "rough_addition_to_the_shifts_beside_the_defect_if_it_were_alone,_with_no_background_or_free_carriers,_as_a_point_charge_in_the_film's_calculated_static_permittivity_eV": 0.38, "mean_seconds_for_one_hole_on_16_vCPUs,_with_the_last_two_starting_from_r²SCAN's_orbitals": {"the start in PBEsol": 305, "r²SCAN": 546, "LAK": 728, "HSE06": 3266}, "run_times": ["r²SCAN ground state, with core levels and field gradients, in VASP, 2 runs (168 to 169 atoms): 538 to 721 s each on 16 vCPUs (AMD EPYC, Intel Xeon).", "single points with a core hole in r²SCAN, then LAK, then HSE06, in VASP, 2 runs (169 atoms): 3,878 to 5,815 s each on 16 vCPUs (AMD EPYC, Intel Xeon).", "LAK ground state, with core levels and field gradients, in VASP (169 atoms): 786 s on 16 vCPUs (AMD EPYC).", "HSE06 ground state, with core levels and field gradients, in VASP (169 atoms): 3,263 s on 16 vCPUs (AMD EPYC)."]}